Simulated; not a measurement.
{"formula": "Cs2ZnGe3Te8", "space_group": "P2_12_12_1", "property": "relaxed structure and ground state", "method": {"name": "revPBE", "program": "dft", "in_general": "The crystal is relaxed with density functional theory in a plane-wave PAW code, using revPBE, a GGA functional, with spin. DFT starts from a learned potential's guess (PET-MAD or PET-OMat) where that lies near the starting structure, and from the starting structure too where the guess goes far. A few collinear magnetic orders are tried wherever a moment survives, and the relaxation keeps the starting symmetry unless such an order lowers it. All this is at 0 K, for perfectly ordered crystals, without zero-point energy, spin–orbit coupling, a Hubbard U or long-range dispersion forces.", "caveats": ["Spin–orbit coupling, which is left out, may narrow this gap. In our tests on 257 tellurides, pooled over methods from PBE and r²SCAN to hybrids and G₀W₀, it took 0.2 eV off the gap in the median, and up to 0.6."]}, "structure": {"cell": {"a": 8.481, "b": 16.871, "c": 18.962}, "sites": [["Cs", "4a", 0.2492, 0.0793, 0.4571], ["Cs", "4a", 0.2493, 0.7755, 0.344], ["Zn", "4a", 0.0119, 0.0229, 0.1619], ["Ge", "4a", 0.0059, 0.492, 0.8356], ["Ge", "4a", 0.2394, 0.5563, 0.517], ["Ge", "4a", 0.2312, 0.563, 0.1651], ["Te", "4a", 0.0006, 0.8987, 0.5502], ["Te", "4a", -0.003, 0.8915, 0.7733], ["Te", "4a", 0.0142, 0.1226, 0.2738], ["Te", "4a", 0.0159, 0.1102, 0.0411], ["Te", "4a", 0.2472, 0.3983, 0.5286], ["Te", "4a", 0.2382, 0.4201, 0.3348], ["Te", "4a", 0.2428, 0.0829, 0.6661], ["Te", "4a", 0.235, 0.4053, 0.1542]], "relaxed_in": "revPBE", "starting_structure": "a measured one from the Crystallography Open Database", "before_relaxation": {"space_group": "P2_12_12_1", "cell": {"a": 8.134, "b": 13.114, "c": 18.826}, "sites": [["Cs", "4a", 0.2474, 0.1158, 0.4498], ["Cs", "4a", 0.2467, 0.8198, 0.3487], ["Zn", "4a", 0.0118, 0.0002, 0.1543], ["Ge", "4a", 0.004, 0.5141, 0.847], ["Ge", "4a", 0.2366, 0.57, 0.517], ["Ge", "4a", 0.2428, 0.5558, 0.1761], ["Te", "4a", 0.0087, 0.8841, 0.5472], ["Te", "4a", 0.0134, 0.8905, 0.7621], ["Te", "4a", 0.0201, 0.1203, 0.268], ["Te", "4a", 0.0296, 0.1245, 0.0426], ["Te", "4a", 0.2394, 0.3754, 0.5457], ["Te", "4a", 0.2402, 0.3736, 0.3427], ["Te", "4a", 0.2434, 0.1342, 0.6518], ["Te", "4a", 0.2457, 0.3614, 0.1473]]}}, "values": {"volume_Å3_per_atom": 48.45, "density_g_per_cm3": 3.84, "formation_energy_eV_per_atom": -0.453, "band_gap_eV": 0.68, "least_direct_gap_eV": 0.68, "magnetic_order": "none"}, "measured": ["The calculation began from the structure of COD 4001808 (Morris et al., Chemistry of Materials, 2013, doi:10.1021/cm401817r)."], "notes_on_the_results": {"notes": ["Relaxed Cs₂ZnGe₃Te₈: space group P2_12_12_1, 56 atoms in the primitive cell, 48.45 Å³ per atom, 3.84 g/cm³", "Neighbours: Cs1 has 7 Te at 3.96 to 4.28 Å. Cs2 has 9 Te at 4.08 to 4.90 Å and 1 Zn at 4.80 Å [3 more Te at 5.88 to 6.03 Å]. Zn has 4 Te (1 at 2.71, 1 at 2.72 and 2 at 2.74 Å) [ZnTe₄ tetrahedron, angles 100 to 112°]. Ge1, Ge2 and Ge3 have 4 Te at 2.59 to 2.69 Å [GeTe₄ tetrahedron, angles 99 to 116°]. Te1, Te2 and Te5 have 2 Ge at 2.65 to 2.68 Å (81 to 102° apart) and 2 Cs at 4.10 to 4.28 Å. Te3 and Te7 have 1 Ge at 2.59 to 2.61 Å, 1 Zn at 2.71 to 2.74 Å (Ge–Te–Zn 96 to 103°) and 2 Cs at 3.96 to 4.13 Å. Te4 has 1 Ge at 2.59 Å, 1 Zn at 2.72 Å (Ge–Te–Zn 99°) and 3 Cs (1 at 4.09, 1 at 4.19 and 1 at 4.65 Å). Te6 has 1 Ge at 2.63 Å and 1 Zn at 2.74 Å (Ge–Te–Zn 106°). Te8 has 2 Ge at 2.67 and 2.69 Å (81° apart) and 2 Cs at 4.65 and 4.89 Å. The shortest Ge–Ge distance is 3.46 Å and Zn–Ge 3.93 Å.", "DFT ends in this structure from a learned potential's guess, which lay near the starting structure.", "Formation energy: −0.453 eV per atom, from bcc Cs (space group Im-3m), hcp Zn (space group P6_3/mmc), Ge (space group Fd-3m) and trigonal Te (space group P3_121).", "Magnetism: no moments survive from a start with parallel spins.", "Band gap (revPBE): 0.68 eV, direct, at Γ. Spin–orbit coupling, which is left out, may narrow this gap. In our tests on 257 tellurides, pooled over methods from PBE and r²SCAN to hybrids and G₀W₀, it took 0.2 eV off the gap in the median, and up to 0.6."]}, "run_times": {"this_calculation": ["The learned potential PET-MAD, first guess at the structure, which DFT may not use (56 atoms): 23 s on 4 vCPUs (AMD EPYC).", "revPBE single point, 2 runs (56 atoms): 61 s (6 k-points, spin-polarised) and 2.2 min (32 k-points) on 16 vCPUs (Intel Xeon).", "revPBE relaxation, 3 runs (56 atoms): from 49 s (16 k-points, 2 steps) to 4.7 min (12 k-points, 14 steps) on 16 vCPUs, summing to 7.5 min.", "revPBE single point with band energies, 3 runs (56 atoms, 8 k-points): from 1.9 min (bands at 15 k-points) to 6.2 min (bands at 48 k-points) on 16 vCPUs (Intel Xeon), summing to 10 min.", "Together these used 5.6 vCPU-hours."]}}